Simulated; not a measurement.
{"series": "Responses to fields and strains: AlN with n Mg on cation sites and n Zr on cation sites, in a cell of 48 formula units, with the dopants filling whole columns along c, stress-free", "what_changes": "the number n", "about": "These values are gathered from the members' own records, and the series may have further members that aren't given here. A pair of members is compared in the methods that have both. The methods disagree on it if two put it in opposite orders, each by more than any stated margin, and it's otherwise too close to tell if one is within that margin. Signs are counted likewise. A percentage is null where the mean size is within the margin. Agreement between methods doesn't show that they're right.", "quantities": [{"quantity": "the wurtzite phase's static permittivity along c", "methods_and_checks": ["DFT, for one domain at 0 K, from structures that the learned potential PET-MAD proposed. Each functional has its own relaxations. Against measurements, the static permittivity of stress-free cells in r²SCAN+rVV10 had errors of −35 to +15% (9 values) in AlN and its alloys."], "members": [{"member": "n = 0 (Al48N48)", "r²SCAN+rVV10": 9.15, "r²SCAN": 9.17, "PBEsol": 9.79, "LDA": 9.53, "HSE06": 9.15}, {"member": "n = 6 (Al36Mg6Zr6N48)", "r²SCAN+rVV10": 12.18, "r²SCAN": 12.26, "PBEsol": 13.1, "LDA": 12.74, "HSE06": 12.29}, {"member": "n = 12 (Al24Mg12Zr12N48)", "r²SCAN+rVV10": 16.89, "r²SCAN": 17.07, "PBEsol": 18.43, "LDA": 17.84, "HSE06": 17.2}], "agreement": {"margin": 0.05, "all methods": {"on_each_member's_sign": {"agree": 3, "disagree": 0}, "on_each_pair's_order": {"agree": 3, "disagree": 0}}, "r²SCAN against r²SCAN+rVV10": {"on_each_member's_sign": {"agree": 3, "disagree": 0}, "on_each_pair's_order": {"agree": 3, "disagree": 0}, "mean_difference": 0.0933, "mean_absolute_difference_as_percent_of_the_mean_size": 0.7, "mean_absolute_difference_in_changes_between_members_as_percent_of_their_mean_size": 2.1}, "PBEsol against r²SCAN+rVV10": {"on_each_member's_sign": {"agree": 3, "disagree": 0}, "on_each_pair's_order": {"agree": 3, "disagree": 0}, "mean_difference": 1.03, "mean_absolute_difference_as_percent_of_the_mean_size": 8.1, "mean_absolute_difference_in_changes_between_members_as_percent_of_their_mean_size": 11.6}, "LDA against r²SCAN+rVV10": {"on_each_member's_sign": {"agree": 3, "disagree": 0}, "on_each_pair's_order": {"agree": 3, "disagree": 0}, "mean_difference": 0.63, "mean_absolute_difference_as_percent_of_the_mean_size": 4.9, "mean_absolute_difference_in_changes_between_members_as_percent_of_their_mean_size": 7.4}, "HSE06 against r²SCAN+rVV10": {"on_each_member's_sign": {"agree": 3, "disagree": 0}, "on_each_pair's_order": {"agree": 3, "disagree": 0}, "mean_difference": 0.14, "mean_absolute_difference_as_percent_of_the_mean_size": 1.1, "mean_absolute_difference_in_changes_between_members_as_percent_of_their_mean_size": 4.0}}}, {"quantity": "the wurtzite phase's e33, in C/m²", "methods_and_checks": ["DFT, for one domain at 0 K, from structures that the learned potential PET-MAD proposed. Each functional has its own relaxations. Against measurements, the constants e of stress-free cells in r²SCAN+rVV10 had errors of −13 to +24% (14 values) in AlN and its alloys."], "members": [{"member": "n = 0 (Al48N48)", "r²SCAN+rVV10": 1.51, "r²SCAN": 1.46, "PBEsol": 1.59, "LDA": 1.64, "HSE06": 1.53}, {"member": "n = 6 (Al36Mg6Zr6N48)", "r²SCAN+rVV10": 1.99, "r²SCAN": 1.93, "PBEsol": 2.09, "LDA": 2.17, "HSE06": 2.01}, {"member": "n = 12 (Al24Mg12Zr12N48)", "r²SCAN+rVV10": 2.81, "r²SCAN": 2.75, "PBEsol": 2.99, "LDA": 3.05, "HSE06": 2.82}], "agreement": {"margin": 0.015, "all methods": {"on_each_member's_sign": {"agree": 3, "disagree": 0}, "on_each_pair's_order": {"agree": 3, "disagree": 0}}, "r²SCAN against r²SCAN+rVV10": {"on_each_member's_sign": {"agree": 3, "disagree": 0}, "on_each_pair's_order": {"agree": 3, "disagree": 0}, "mean_difference": -0.0567, "mean_absolute_difference_as_percent_of_the_mean_size": 2.7, "mean_absolute_difference_in_changes_between_members_as_percent_of_their_mean_size": 0.8}, "PBEsol against r²SCAN+rVV10": {"on_each_member's_sign": {"agree": 3, "disagree": 0}, "on_each_pair's_order": {"agree": 3, "disagree": 0}, "mean_difference": 0.12, "mean_absolute_difference_as_percent_of_the_mean_size": 5.7, "mean_absolute_difference_in_changes_between_members_as_percent_of_their_mean_size": 7.7}, "LDA against r²SCAN+rVV10": {"on_each_member's_sign": {"agree": 3, "disagree": 0}, "on_each_pair's_order": {"agree": 3, "disagree": 0}, "mean_difference": 0.183, "mean_absolute_difference_as_percent_of_the_mean_size": 8.7, "mean_absolute_difference_in_changes_between_members_as_percent_of_their_mean_size": 8.5}, "HSE06 against r²SCAN+rVV10": {"on_each_member's_sign": {"agree": 3, "disagree": 0}, "on_each_pair's_order": {"agree": 3, "disagree": 0}, "mean_difference": 0.0167, "mean_absolute_difference_as_percent_of_the_mean_size": 0.8, "mean_absolute_difference_in_changes_between_members_as_percent_of_their_mean_size": 0.8}}}, {"quantity": "the wurtzite phase's d33 with its plane clamped, in pm/V", "methods_and_checks": ["DFT, for one domain at 0 K, from structures that the learned potential PET-MAD proposed. Each functional has its own relaxations. Against measurements, the constants d of stress-free cells in r²SCAN+rVV10 had errors of −22 to +28% (9 values) in AlN and its alloys."], "members": [{"member": "n = 0 (Al48N48)", "r²SCAN+rVV10": 3.92, "r²SCAN": 3.81, "PBEsol": 4.48, "LDA": 4.43, "HSE06": 4.02}, {"member": "n = 6 (Al36Mg6Zr6N48)", "r²SCAN+rVV10": 6.83, "r²SCAN": 6.63, "PBEsol": 7.9, "LDA": 7.84, "HSE06": 7.03}, {"member": "n = 12 (Al24Mg12Zr12N48)", "r²SCAN+rVV10": 13.6, "r²SCAN": 13.28, "PBEsol": 16.46, "LDA": 16.06, "HSE06": 13.9}], "agreement": {"margin": 0.05, "all methods": {"on_each_member's_sign": {"agree": 3, "disagree": 0}, "on_each_pair's_order": {"agree": 3, "disagree": 0}}, "r²SCAN against r²SCAN+rVV10": {"on_each_member's_sign": {"agree": 3, "disagree": 0}, "on_each_pair's_order": {"agree": 3, "disagree": 0}, "mean_difference": -0.21, "mean_absolute_difference_as_percent_of_the_mean_size": 2.6, "mean_absolute_difference_in_changes_between_members_as_percent_of_their_mean_size": 2.2}, "PBEsol against r²SCAN+rVV10": {"on_each_member's_sign": {"agree": 3, "disagree": 0}, "on_each_pair's_order": {"agree": 3, "disagree": 0}, "mean_difference": 1.5, "mean_absolute_difference_as_percent_of_the_mean_size": 18.4, "mean_absolute_difference_in_changes_between_members_as_percent_of_their_mean_size": 23.8}, "LDA against r²SCAN+rVV10": {"on_each_member's_sign": {"agree": 3, "disagree": 0}, "on_each_pair's_order": {"agree": 3, "disagree": 0}, "mean_difference": 1.33, "mean_absolute_difference_as_percent_of_the_mean_size": 16.3, "mean_absolute_difference_in_changes_between_members_as_percent_of_their_mean_size": 20.1}, "HSE06 against r²SCAN+rVV10": {"on_each_member's_sign": {"agree": 3, "disagree": 0}, "on_each_pair's_order": {"agree": 3, "disagree": 0}, "mean_difference": 0.2, "mean_absolute_difference_as_percent_of_the_mean_size": 2.5, "mean_absolute_difference_in_changes_between_members_as_percent_of_their_mean_size": 2.1}}}, {"quantity": "the wurtzite phase's thickness coupling kt², in %", "methods_and_checks": ["DFT, for one domain at 0 K, from structures that the learned potential PET-MAD proposed. Each functional has its own relaxations. Against measurements, the coupling of stress-free cells in r²SCAN+rVV10 had errors of −4 to +94% (7 values) in AlN and its alloys."], "members": [{"member": "n = 0 (Al48N48)", "r²SCAN+rVV10": 6.8, "r²SCAN": 6.4, "PBEsol": 7.6, "LDA": 7.9, "HSE06": 7.1}, {"member": "n = 6 (Al36Mg6Zr6N48)", "r²SCAN+rVV10": 11.2, "r²SCAN": 10.5, "PBEsol": 12.5, "LDA": 13.1, "HSE06": 11.5}, {"member": "n = 12 (Al24Mg12Zr12N48)", "r²SCAN+rVV10": 20.3, "r²SCAN": 19.5, "PBEsol": 23.2, "LDA": 23.7, "HSE06": 20.5}], "agreement": {"margin": 0.15, "all methods": {"on_each_member's_sign": {"agree": 3, "disagree": 0}, "on_each_pair's_order": {"agree": 3, "disagree": 0}}, "r²SCAN against r²SCAN+rVV10": {"on_each_member's_sign": {"agree": 3, "disagree": 0}, "on_each_pair's_order": {"agree": 3, "disagree": 0}, "mean_difference": -0.633, "mean_absolute_difference_as_percent_of_the_mean_size": 5.0, "mean_absolute_difference_in_changes_between_members_as_percent_of_their_mean_size": 3.0}, "PBEsol against r²SCAN+rVV10": {"on_each_member's_sign": {"agree": 3, "disagree": 0}, "on_each_pair's_order": {"agree": 3, "disagree": 0}, "mean_difference": 1.67, "mean_absolute_difference_as_percent_of_the_mean_size": 13.1, "mean_absolute_difference_in_changes_between_members_as_percent_of_their_mean_size": 15.6}, "LDA against r²SCAN+rVV10": {"on_each_member's_sign": {"agree": 3, "disagree": 0}, "on_each_pair's_order": {"agree": 3, "disagree": 0}, "mean_difference": 2.13, "mean_absolute_difference_as_percent_of_the_mean_size": 16.7, "mean_absolute_difference_in_changes_between_members_as_percent_of_their_mean_size": 17.0}, "HSE06 against r²SCAN+rVV10": {"on_each_member's_sign": {"agree": 3, "disagree": 0}, "on_each_pair's_order": {"agree": 3, "disagree": 0}, "mean_difference": 0.267, "mean_absolute_difference_as_percent_of_the_mean_size": 2.1, "mean_absolute_difference_in_changes_between_members_as_percent_of_their_mean_size": 0.7}}}, {"quantity": "the wurtzite phase's C33, in GPa", "methods_and_checks": ["DFT, for one domain at 0 K, from structures that the learned potential PET-MAD proposed. Each functional has its own relaxations. Against measurements, the stiffness of stress-free cells in r²SCAN+rVV10 had errors of −16 to +14% (19 values) in AlN and its alloys."], "members": [{"member": "n = 0 (Al48N48)", "r²SCAN+rVV10": 384.0, "r²SCAN": 384.0, "PBEsol": 354.0, "LDA": 371.0, "HSE06": 381.0}, {"member": "n = 6 (Al36Mg6Zr6N48)", "r²SCAN+rVV10": 291.0, "r²SCAN": 291.0, "PBEsol": 265.0, "LDA": 277.0, "HSE06": 287.0}, {"member": "n = 12 (Al24Mg12Zr12N48)", "r²SCAN+rVV10": 206.0, "r²SCAN": 207.0, "PBEsol": 182.0, "LDA": 190.0, "HSE06": 203.0}], "agreement": {"margin": 1.5, "all methods": {"on_each_member's_sign": {"agree": 3, "disagree": 0}, "on_each_pair's_order": {"agree": 3, "disagree": 0}}, "r²SCAN against r²SCAN+rVV10": {"on_each_member's_sign": {"agree": 3, "disagree": 0}, "on_each_pair's_order": {"agree": 3, "disagree": 0}, "mean_difference": 0.333, "mean_absolute_difference_as_percent_of_the_mean_size": 0.1, "mean_absolute_difference_in_changes_between_members_as_percent_of_their_mean_size": 0.6}, "PBEsol against r²SCAN+rVV10": {"on_each_member's_sign": {"agree": 3, "disagree": 0}, "on_each_pair's_order": {"agree": 3, "disagree": 0}, "mean_difference": -26.7, "mean_absolute_difference_as_percent_of_the_mean_size": 9.1, "mean_absolute_difference_in_changes_between_members_as_percent_of_their_mean_size": 3.4}, "LDA against r²SCAN+rVV10": {"on_each_member's_sign": {"agree": 3, "disagree": 0}, "on_each_pair's_order": {"agree": 3, "disagree": 0}, "mean_difference": -14.3, "mean_absolute_difference_as_percent_of_the_mean_size": 4.9, "mean_absolute_difference_in_changes_between_members_as_percent_of_their_mean_size": 1.7}, "HSE06 against r²SCAN+rVV10": {"on_each_member's_sign": {"agree": 3, "disagree": 0}, "on_each_pair's_order": {"agree": 3, "disagree": 0}, "mean_difference": -3.33, "mean_absolute_difference_as_percent_of_the_mean_size": 1.1, "mean_absolute_difference_in_changes_between_members_as_percent_of_their_mean_size": 0.6}}}]}